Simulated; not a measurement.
{"formula": "Mg2Pb", "space_group": "Fm-3m", "property": "an insulator's gap by GW with its levels iterated, and r²SCAN's screening held", "method": {"name": "evGW₀, starting from the crystal as relaxed in r²SCAN", "program": "VASP 6.6.1; our DFT code", "as_run": ["evGW₀, by VASP on top of our DFT code's G₀W₀, on the structure that r²SCAN relaxed in our DFT code, without spin–orbit coupling or phonons. The levels in G are iterated, while the orbitals and the screening stay r²SCAN's."], "by_quantity": ["band gap, least direct gap: evGW₀"], "in_general": "The quasiparticle levels are put back into the Green's function until they reproduce themselves, while the orbitals and the screening stay r²SCAN's. That suits s and p semiconductors, and fails where r²SCAN's bands are poor. Spin–orbit coupling and phonons are left out. On nine simple solids it missed measured gaps, with phonons' effect removed, by 0.1 eV on average and 0.4 at worst. Our DFT code calculates the first step and VASP the further cycles. Our own scripts extrapolate the first step in plane waves and k-points, add the cycles' change, and interpolate onto denser bands."}, "notes": ["evGW₀, by VASP on top of our DFT code's G₀W₀, on the structure that r²SCAN relaxed in our DFT code, without spin–orbit coupling or phonons. The levels in G are iterated, while the orbitals and the screening stay r²SCAN's."], "caution": "Some of these results are doubtful; see the notes after them.", "values": {"band_gap_by_evGW₀_in_eV": 0.45, "least_direct_gap_by_evGW₀_in_eV": 0.74}, "structure": {"cell": {"a": 6.828}, "sites": [["Mg", "8c", 0.25, 0.25, 0.25], ["Pb", "4a", 0, 0, 0]], "relaxed_in": "r²SCAN", "starting_structure": "a measured one from the Crystallography Open Database"}, "notes_on_the_results": {"notes": ["Band gap by evGW₀: 0.45 eV, indirect, from Γ to X. The least direct gap is 0.74 eV, at Γ.", "Between the two edge states r²SCAN gives a gap of 0.27 eV, one step of GW from it gives 0.42 and evGW₀ gives 0.45.", "One step keeps only the share Z of the correction, 0.76 at the top and 0.76 at the bottom, and iterating the levels restores part of the rest.", "Convergence: the first step is our DFT code's, extrapolated in its k-mesh and basis, with a remainder that is fitted to higher cutoffs in small cells. What the cycles add to it is VASP's, on 27 k-points with the screening cut off at 100 eV. The numerical error is about ±0.08 eV, its largest part from the first step's extrapolations.", "So narrow a gap in r²SCAN screens too strongly, which these cycles don't mend. Spin–orbit coupling on Pb can narrow the gap by tenths of an eV or more where its p or d states form a band edge, above all a degenerate one."], "on_the_method": {"caveats": ["So narrow a gap in r²SCAN screens too strongly, which these cycles don't mend.", "The numerical error is about ±0.08 eV, its largest part from the first step's extrapolations."], "uncertainty_of_the_calculation": {"band gap": "0.08 eV"}}}, "run_times": {"this_calculation": ["Our DFT code, G₀W₀@r²SCAN quasiparticle energies with their ground state, 6 runs (3 atoms): from 7 s (2×2×2 k-mesh, 198 bands, 100 eV screening cutoff) to 3.2 min (2×2×2 k-mesh, 1,467 bands, 400 eV screening cutoff) on 4 vCPUs (Intel Xeon), summing to 7.2 min.", "Our DFT code, r²SCAN single point with band energies, 2 runs (3 atoms, 7×7×7 k-mesh): 3 s (bands at 3 k-points) and 7 s (bands at 9 k-points) on 4 vCPUs (Intel Xeon)."]}}